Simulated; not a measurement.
{"formula": "CsBC3ClF9", "space_group": "P2_13", "property": "band gap", "method": {"name": "HSE06, without phonons or spin–orbit coupling, but for the values that name the coupling", "program": "dft"}, "structure": {"cell": {"a": 9.706}, "sites": [["Cs", "4a", 0.0551, 0.0551, 0.0551], ["B", "4a", 0.508, 0.508, 0.508], ["C", "12b", 0.0097, 0.9289, 0.6473], ["Cl", "4a", 0.6198, 0.6198, 0.6198], ["F", "12b", 0.0131, 0.7418, 0.9497], ["F", "12b", 0.0582, 0.3065, 0.8432], ["F", "12b", 0.0961, 0.1969, 0.3614]], "relaxed_in": "r²SCAN", "starting_structure": "a measured one from the Crystallography Open Database"}, "values": {"band_gap_eV": 8.4, "gap_type": "direct", "valence_top_at": "Γ", "conduction_bottom_at": "Γ", "least_direct_gap_eV": 8.4, "band_gap_with_spin_orbit_eV": 8.37}, "ground_state": {"method": "r²SCAN", "program": "dft", "energy_above_hull_meV_per_atom": 345, "band_gap_eV": 7.39, "magnetic_order": "none"}, "notes_on_the_results": {"notes": ["The valence bands are as high at R, to within 0.01 eV.", "The gap with spin–orbit coupling is HSE06's, less the 0.03 eV that the coupling takes from the gap in r²SCAN on this structure."], "on_the_method": {"known_error": "In our tests on 19 halides to which it gave over 6 eV, HSE06 was 2 eV narrower than the measured gap on average."}}, "run_times": {"this_property": ["HSE06 single point (60 atoms, 2×2×2 k-mesh): 26 s on 32 vCPUs (AMD EPYC).", "r²SCAN+SOC single point with band energies (60 atoms, 3×3×3 k-mesh, with a search for the band edges over many further k-points): 4.3 min on 16 vCPUs (AMD EPYC).", "Together these used 83 vCPU-minutes.", "Of these, the runs added for a study of the band edges with spin–orbit coupling (methods run: r²SCAN+SOC) used 69 vCPU-minutes.", "A calculation may also rest on runs that weren't added for it."]}}